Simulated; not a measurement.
{"formula": "Ni8Ru", "space_group": "I4/mmm", "property": "magnetic moments under pressure", "method": {"name": "r²SCAN, from cells of slightly less and more volume with the shape and atoms relaxed, at 0 K", "program": "dft", "known_error": "In our tests of r²SCAN on three strongly magnetic metals, the net moment's fall with pressure was within 12% of the measured one in two of them, but three times too small in YFe₂, and in 29 crystals whose d ln m/d ln V was 1 or more, another meta-GGA found no magnetic order in half, and typically differed by a factor of two in the rest."}, "notes": ["The remaining notes are on the crystal's structure and ground state.", "r²SCAN can give a metal moments that are too large, or that the real one lacks, and can choose the wrong order."], "caution": "The crystal's structure or ground state is in some doubt; see the notes after the results.", "values": {"log_moment_slope_with_log_volume": 1.11, "hydrostatic_bulk_modulus_GPa": 217}, "structure": {"cell": {"a": 7.476, "c": 3.541}, "sites": [["Ni", "8h", 0.3318, 0.3318, 0], ["Ni", "8i", 0.3356, 0, 0], ["Ru", "2a", 0, 0, 0]], "relaxed_in": "r²SCAN", "starting_structure": "a calculated one from the Alexandria database"}, "ground_state": {"method": "r²SCAN", "program": "dft", "energy_above_hull_meV_per_atom": 35, "magnetic_order": "ferromagnetic"}, "notes_on_the_results": {"notes": ["With 2% less and more volume (steps of 0.02 in ln V), and the shape and atoms relaxed, in the same magnetic order, the pressure changes by +4.54 and −4.14 GPa, which is a bulk modulus of 217 GPa. Each 1% of volume changes a by 0.33% and c by 0.33%.", "The integral of the spin density's size, which is 1.03 μB per atom, changes by −2.34% when squeezed and by +2.10% when stretched, so d ln m/d ln V is 1.11. The net moment changes by −0.161 and +0.141 μB per formula unit.", "The remaining notes are on the crystal's structure and ground state.", "The ground state leaves out spin–orbit coupling, which is strong on Ru, and can change or remove the moments, and with them the order and any gap."]}, "run_times": {"this_property": ["r²SCAN relaxation in a fixed cell, 7 runs (9 atoms, 1,029 k-points, spin-polarised): from 10 s (1 step) to 32 s (3 steps) on 16 vCPUs, summing to 2.0 min."]}}